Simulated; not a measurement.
{"formula": "Ti6Zn5Ga", "space_group": "Cmmm", "property": "relaxed structure and formation energy", "method": {"name": "r²SCAN", "program": "dft", "known_error": "On alloys and other crystals with few anions or none in our tests, it missed measured formation enthalpies by 0.05 eV per atom and volumes by 1.5% on average. Its competing phases and elements may have used any of our builds. Put on one zero, their energies agreed within 0.13 meV per atom in nine of ten, but about one magnetic run in fifty ended in another state."}, "notes": ["A learned potential took the relaxation's first steps, and DFT finished it. No distortion of lower symmetry was looked for, except any that an order of spins or orbitals brings, so the crystal may be unstable against one.", "The hull is built from a list of measured and predicted phases of these elements, in the same method. Most of those were relaxed by a learned potential and then loosely by DFT, which in a few left the potential's cell as it was.", "In our tests the cohesive energies of 22 transition metals missed by 0.4 eV per atom on average, and a compound carries its elements' errors in proportion.", "The states at the Fermi level are averaged over about 0.1 eV.", "A label such as Ti1 counts that element's sites, in the structure's order.", "The formation energy is relative to ω-Ti (lower in r²SCAN than its usual form), hcp Zn and α-Ga.", "Our list of phases has no other structure of this formula, so none was compared."], "caution": "Some of these results are doubtful; see the notes after them.", "structure": {"cell": {"a": 4.405, "b": 13.222, "c": 6.292}, "sites": [["Ti", "4k", 0, 0, 0.2495], ["Ti", "8n", 0, 0.3332, 0.248], ["Zn", "2b", 0.5, 0, 0], ["Zn", "4i", 0, 0.1663, 0], ["Zn", "4j", 0, 0.1699, 0.5], ["Ga", "2c", 0.5, 0, 0.5]], "relaxed_in": "r²SCAN", "before_relaxation": {"source": "a calculated one from the Alexandria database", "space_group": "Cmmm", "cell": {"a": 4.384, "b": 13.156, "c": 6.486}, "sites": [["Ti", "4k", 0, 0, 0.2495], ["Ti", "8n", 0, 0.3335, 0.248], ["Zn", "2b", 0.5, 0, 0], ["Zn", "4i", 0, 0.1665, 0], ["Zn", "4j", 0, 0.1701, 0.5], ["Ga", "2c", 0.5, 0, 0.5]]}}, "values": {"formation_energy_eV_per_atom": -0.271, "energy_above_hull_meV_per_atom": 51, "cohesive_energy_eV_per_atom": 3.46, "band_gap_eV": 0.0, "states_at_fermi_level_per_eV_per_atom": 0.62, "unenhanced_sommerfeld_coefficient_mJ_per_K2_per_mol_of_atoms": 1.45, "density_g_per_cm3": 6.2, "volume_Å3_per_atom": 15.27, "magnetic_order": "ferromagnetic", "kind_of_order_is_decided_in_this_method": false, "net_moment_μB_per_formula_unit": 0.09, "dimensions_of_bonding": 3, "is_polar": false, "nearest_neighbours_Å": {"Ti–Zn": 2.68, "Ti–Ga": 2.71}, "neighbours": {"Ti1": "6 Zn (4 at 2.70 and 2 at 2.74 Å), 2 Ga at 2.71 Å and 6 Ti (4 at 3.12, 1 at 3.14 and 1 at 3.15 Å)", "Ti2": "7 Zn (1 at 2.68, 4 at 2.70 and 2 at 2.71 Å), 1 Ga at 2.72 Å and 6 Ti (2 at 3.11, 3 at 3.12 and 1 at 3.17 Å)", "Zn1": "8 Ti at 2.70 Å, 4 Zn at 3.11 Å and 2 Ga at 3.15 Å", "Zn2": "8 Ti at 2.70 Å and 6 Zn (2 at 3.11, 2 at 3.12 and 2 at 3.15 Å)", "Zn3": "8 Ti (2 at 2.68, 4 at 2.71 and 2 at 2.74 Å), 4 Zn (2 at 3.06 and 2 at 3.15 Å) and 2 Ga at 3.15 Å", "Ga": "8 Ti (4 at 2.71 and 4 at 2.72 Å) and 6 Zn at 3.15 Å"}, "lowest_mixture_of_other_formulas": [{"formula": "TiZn", "space_group": "P4/mmm", "share_of_atoms": 0.611, "formation_energy_eV_per_atom": -0.263, "structure_is_by_analogy": true}, {"formula": "Ti5Ga3", "space_group": "I4/mcm", "share_of_atoms": 0.222, "formation_energy_eV_per_atom": -0.507, "structure_is_from": "the Materials Project"}, {"formula": "TiZn2", "space_group": "P6_3/mmc", "share_of_atoms": 0.167, "formation_energy_eV_per_atom": -0.29, "structure_is_from": "the Materials Project"}], "energy_above_that_mixture_meV_per_atom": 51}, "notes_on_the_results": {"notes": ["Another state ties with parallel spins, which are shown by convention.", "The relaxed crystal is itself among the listed phases, one from Alexandria.", "The magnetic order is undecided, since the lowest states are too close to rank with confidence. DFT often gives a metal weak moments that the real one lacks, so this one's may not be real."]}, "run_times": {"relaxation_and_ground_state": ["The learned potential PET-MAD, first guess at the structure, which DFT may not use (12 atoms): 13 s on 4 vCPUs (AMD EPYC).", "r²SCAN single point, 10 runs (12 atoms): from 13 s (192 k-points, light settings) to 45 s (200 k-points, spin-polarised, light settings) on 4 vCPUs (AMD EPYC), summing to 5.1 min.", "r²SCAN single point, 9 runs (spin-polarised): from 11 s (12 atoms, 200 k-points, light settings) to 35 s (12 atoms, 480 k-points) on 16 vCPUs (AMD EPYC), summing to 3.2 min.", "r²SCAN relaxation, 2 runs (12 atoms, 192 k-points, spin-polarised, 5 steps): 26 to 28 s each on 16 vCPUs (AMD EPYC).", "r²SCAN single point with band energies (12 atoms, 480 k-points, bands at 214 k-points, spin-polarised): 28 s on 16 vCPUs (AMD EPYC).", "Together these used 95 vCPU-minutes."]}}